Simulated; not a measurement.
{"formula": "MgPt3Zn2", "space_group": "P4/mmm", "property": "orbital make-up of the electronic states", "method": {"name": "r²SCAN, with Löwdin's projections of the states", "program": "our DFT code", "known_error": "In our tests on 61 crystals, our DFT code and VASP agreed within 0.05 eV on a centre and 1 point on a share nine times in ten, but another choice of orbitals often changes a share by 10 to 60% of itself, and typically moves a centre by 0.1 eV, or by 0.3 for an early metal's d and 0.7 for a metal's p."}, "notes": ["Our DFT code projects the states on free atoms' orbitals, made orthogonal by Löwdin's method, and our own script averages over energy, so counts and shares are approximate.", "A shell's centre is the mean energy of the middle 80% of its filled states, over all its element's atoms, and its marks are the means around their 10% and 90% points. Its count includes its share of the bonds, so a formally empty shell has one too.", "In our tests against measurement (in arXiv:1505.05245 and arXiv:2007.11150), r²SCAN put the d states of Zn and Cd 1.6 to 3.2 eV too high.", "Energies are from the Fermi level, and states are counted down to −12 eV, or −17 for Zn 3d. A shell may have gaps between its marks, so its centre is a mean and needn't be a level. Weight in a distant band can pull a mark far out, and the centre too.", "Densities of states are of both spins, and are converged to about 5%, except beside narrow peaks and in dips. Those at the Fermi level are averaged over about 0.1 eV, so beside a steep edge they take in its tail.", "These states are calculated without spin–orbit coupling, which would split Pt 5d."], "caution": "Some of these results are doubtful; see the notes after them.", "values": {"filled_shells": {"Pt 5d": {"electrons_per_atom": 9.3, "centre_eV": -3.33, "lower_mark_eV": -5.7, "upper_mark_eV": -1.7}, "Zn 3d": {"electrons_per_atom": 10.0, "centre_eV": -7.38, "lower_mark_eV": -7.8, "upper_mark_eV": -6.2}}, "states_at_the_fermi_level_per_eV_per_atom": 0.2, "mean_states_per_eV_per_atom_in_ranges_from_the_fermi_level": {"−1.5 to 0 eV": 0.34, "−0.3 to 0 eV": 0.22, "0 to 0.3 eV": 0.18, "0 to 1.5 eV": 0.25}, "shares_at_the_fermi_level_percent": {"Pt 5d": 37, "Zn 3d": 1, "the rest": 62}, "states_at_the_fermi_level_per_eV_per_atom_of_its_element": {"Pt 5d": 0.15, "Zn 3d": 0.008}}, "structure": {"cell": {"a": 2.896, "c": 10.426}, "sites": [["Mg", "1a", 0, 0, 0], ["Pt", "1d", 0.5, 0.5, 0.5], ["Pt", "2h", 0.5, 0.5, 0.177], ["Zn", "2g", 0, 0, 0.3377]], "relaxed_in": "r²SCAN", "starting_structure": "a calculated one from the Alexandria database"}, "ground_state": {"method": "r²SCAN", "program": "our DFT code", "energy_above_hull_meV_per_atom": 6, "magnetic_order": "none"}, "notes_on_the_results": {"notes": ["Within 1.5 eV of the Fermi level the density of states, per eV and atom and averaged over about 0.1 eV, is highest (0.75) at the lower end of that range. Within 1.5 eV of the Fermi level it is lowest (0.18) at +0.25 eV.", "The rest of the states lies in shells that aren't named, such as most elements' outer s, or in no orbital, as between the atoms. At the Fermi level it is so large that the named shells are a poor description. Most metals' empty p shells aren't projected on, so their neighbours' counts and shares take in part of that weight."]}, "run_times": {"this_property": ["Our DFT code, r²SCAN single point with density of states (6 atoms, 576 k-points, 3,703-point k-mesh for the density of states): 33 s on 4 vCPUs (AMD EPYC)."]}}